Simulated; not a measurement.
{"formula": "Cd2SnO4", "space_group": "Pbam", "property": "Seebeck coefficient against doping and temperature", "of": {"carriers": "holes"}, "method": {"name": "Boltzmann equation at a constant relaxation time, on r²SCAN's bands with spin–orbit coupling", "program": "The DFT code and BoltzTraP2 26.3.1", "known_error": "In our only tests with gaps over 1 eV in r²SCAN, on three oxides and TiCoSb, whose gaps reach 2.2 eV, it fell short of all 14 measured coefficients, typically by a third. Our checks add no k-points between the lines that a note describes, so a value can occasionally be off by several times what they show, above all where many bands cross near an edge, as in a supercell."}, "notes": ["Each mass is that of one parabolic band with as many holes and the same conductivity or Seebeck coefficient. Those are of the holes alone, and count the undoped crystal's own among them.", "While one sign of carrier conducts, the coefficient depends on how the relaxation time changes with energy, and not on its length. The second set of values has scattering in proportion to the density of states, which in doped crystals missed measurements by more, nearly always falling short, and sometimes had the wrong sign.", "Doping only moves the Fermi level in the static crystal's bands, which is crude at 10²¹ per cm³. Phonon drag and polarons are left out, and whether the crystal can be so doped or so heated isn't calculated.", "The remaining notes are on the crystal's structure and ground state.", "The gap of an oxide of Zn, Cd, In or tetravalent Sn in r²SCAN is often half the real one."], "caution": "Some of these results are doubtful; see the notes after them.", "structure": {"cell": {"a": 5.586, "b": 9.935, "c": 3.2}, "sites": [["Cd", "4g", 0.06, 0.3233, 0], ["Sn", "2b", 0, 0, 0.5], ["O", "4g", 0.2343, 0.0408, 0], ["O", "4h", 0.1361, 0.8082, 0.5]], "relaxed_in": "r²SCAN", "starting_structure": "a measured one from the Crystallography Open Database"}, "values": {"net_doping_per_cm3": [1e+18, 1e+19, 1e+20, 1e+21], "seebeck_coefficient_microvolt_per_K": {"300 K": [746, 548, 350, 157], "600 K": [811, 612, 414, 217], "900 K": [491, 645, 452, 254]}, "seebeck_coefficient_with_scattering_by_density_of_states_microvolt_per_K": {"300 K": [711, 513, 317, 132], "600 K": [754, 579, 381, 185], "900 K": [-708, 41, 408, 219]}, "seebeck_coefficient_by_axis_microvolt_per_K": {"a": {"300 K": [753, 555, 357, 163], "600 K": [820, 622, 423, 226], "900 K": [650, 653, 457, 259]}, "b": {"300 K": [812, 614, 418, 230], "600 K": [906, 708, 510, 311], "900 K": [null, 723, 548, 349]}, "c": {"300 K": [733, 534, 337, 142], "600 K": [784, 585, 387, 187], "900 K": [440, 611, 417, 218]}}, "conductivity_over_relaxation_time_1e18_per_ohm_m_s": {"300 K": [0.0095, 0.095, 0.95, 9.3], "600 K": [0.0082, 0.082, 0.81, 7.8], "900 K": [0.0087, 0.067, 0.67, 6.4]}, "conductivity_over_relaxation_time_by_axis_1e18_per_ohm_m_s": {"a": {"300 K": [0.016, 0.16, 1.6, 16], "600 K": [0.015, 0.15, 1.5, 14], "900 K": [0.014, 0.13, 1.2, 12]}, "b": {"300 K": [0.00064, 0.0064, 0.065, 0.77], "600 K": [0.0011, 0.011, 0.11, 1.2], "900 K": [0.0034, 0.014, 0.14, 1.5]}, "c": {"300 K": [0.012, 0.12, 1.2, 11], "600 K": [0.0087, 0.087, 0.86, 7.9], "900 K": [0.0081, 0.062, 0.61, 5.6]}}, "undoped_seebeck_coefficient_microvolt_per_K": {"600 K": -793, "900 K": -527}, "undoped_seebeck_coefficient_with_scattering_by_density_of_states_microvolt_per_K": {"600 K": -865, "900 K": -550}, "undoped_seebeck_coefficient_by_axis_microvolt_per_K": {"a": {"600 K": -691, "900 K": -459}, "b": {"600 K": -900, "900 K": -587}, "c": {"600 K": -788, "900 K": -535}}, "undoped_conductivity_over_relaxation_time_1e18_per_ohm_m_s": {"600 K": 0.00025, "900 K": 0.017}, "undoped_conductivity_over_relaxation_time_by_axis_1e18_per_ohm_m_s": {"a": {"600 K": 0.00025, "900 K": 0.017}, "b": {"600 K": 0.00025, "900 K": 0.017}, "c": {"600 K": 0.00025, "900 K": 0.017}}, "undoped_carriers_of_each_sign_per_cm3": {"600 K": 1700000000000000.0, "900 K": 1.2e+17}, "fermi_level_below_the_valence_band_top_eV": {"300 K": [-0.16, -0.1, -0.04, 0.03], "600 K": [-0.38, -0.26, -0.14, -0.01], "900 K": [-0.61, -0.43, -0.25, -0.07]}, "conductivity_mass_in_electron_masses": {"300 K": [3.0, 3.0, 3.0, 3.0], "600 K": [3.5, 3.5, 3.5, 3.6], "900 K": [4.2, 4.2, 4.2, 4.4]}, "seebeck_mass_in_electron_masses": {"300 K": [7.1, 7.1, 7.0, 6.5], "600 K": [5.8, 5.8, 5.8, 5.6], "900 K": [5.2, 5.2, 5.2, 5.0]}, "highest_power_factor_over_relaxation_time_1e10_W_per_m_K2_s": {"300 K": 23, "600 K": 37, "900 K": 41}, "doping_at_that_power_factor_per_cm3": {"300 K": 9e+20, "600 K": 1e+21, "900 K": 1e+21}, "seebeck_coefficient_at_that_power_factor_microvolt_per_K": {"300 K": 166, "600 K": 217, "900 K": 254}, "gap_of_these_bands_eV": 1.13}, "ground_state": {"method": "r²SCAN", "program": "dft", "energy_above_hull_meV_per_atom": 0, "magnetic_order": "none"}, "notes_on_the_results": {"notes": ["The undoped crystal's own electrons and holes change the coefficient by 10 μV/K or more up to 10¹⁸ per cm³ at 900 K, and the second set's often at heavier doping and lower temperature too. Those values hang on the gap, and on giving electrons and holes the same relaxation time. r²SCAN usually makes a gap too narrow. HSE06 gives these bands a gap of 2.05 eV.", "The bands have a gap of 1.13 eV, against a gap of 1.13 eV without spin–orbit coupling.", "Within 0.3 eV of their top, the valence bands have maxima at the zone-boundary point k = (0, 0, 0.5) (one valley), at the zone-boundary point k = (0, 0.5, 0.5) (one valley, 0.01 eV lower), at Γ (one valley, 0.02 eV lower), at the zone-boundary point k = (0, 0.5, 0) (one valley, 0.03 eV lower) and further off at other points. Here k is in the reciprocal axes of the conventional cell. Valleys with a barrier of under 15 meV between them count as one. Where two bands cross, the interpolation can make the crossing look like a valley.", "The sums count the calculated bands' states within 1.2 eV of the band edges, with BoltzTraP2's limit on the Fermi function's argument (fd._FD_XMAX) set to 60. For the second set, our script finds the mean squared velocity at each energy in bins of 0.005 meV, on up to eight randomly shifted k-meshes.", "BoltzTraP2 interpolated the bands from 475 k-points that symmetry leaves distinct, and misses further points near the edges by about 2 meV. The crystal's lattice planes lie up to 9.9 Å apart, so each k-point near a band edge was put on a line of 12 across the zone, at right angles to those planes. As a check, the sums were repeated with lines of half as many, and with a Fourier series that is smoother from one line to the next, each time with other random shifts. That changes the given tables of Seebeck coefficients and conductivities by 4% or less, with a coefficient's size taken as at least 86 μV/K and at most 500. Any that it changes by over 5%, or doesn't give, is null, as is an axis's coefficient wherever its conductivity is. So is any mass or power factor that rests on one, or itself changes by over 10%, or whose best doping isn't settled.", "The undoped values hang on the gap, and the coefficient above all on the assumption that electrons and holes have the same relaxation time. At 600 K they hold only for a perfect crystal, since a real one's defects can outnumber so few carriers. At 300 K so few carriers cross the gap that they aren't given.", "The values without an axis are for grains of all orientations side by side. It can conduct under 5% as well along b as it does at best, so the coefficient there is of little use, and a few carriers of the other sign can set it.", "The highest power factor is sought among the dopings of 10¹⁷ to 10²¹ per cm³ that give the coefficient the carriers' own sign, and leave the Fermi level within 0.5 eV of the gap. At 600 and 900 K it is still rising at one of those limits."]}, "run_times": {"this_property": ["r²SCAN+SOC single point with band energies, 4 runs (14 atoms, 60 k-points): from 10 s (bands at 4 k-points) to 21 s (bands at 127 k-points) on 16 vCPUs (AMD EPYC), summing to 62 s.", "r²SCAN+SOC single point with band energies, 2 runs (14 atoms, 60 k-points): 29 s (bands at 153 k-points) and 35 s (bands at 154 k-points) on 16 vCPUs (Intel Xeon).", "BoltzTraP2, band interpolation and Boltzmann transport, 3 runs (14 atoms, 13 bands): from 28 s to 47 s (both of those: 475 irreducible k-points) on 4 vCPUs (AMD EPYC), summing to 1.8 min.", "BoltzTraP2, band interpolation and search for valleys (14 atoms, 13 bands, 174 irreducible k-points): 9 s on 4 vCPUs (Intel Xeon).", "Together these used 41 vCPU-minutes."]}}